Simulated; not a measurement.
{"formula": "Ni5Zn", "space_group": "P-62m", "property": "electric field gradients and quadrupole couplings", "method": {"name": "r²SCAN", "program": "our DFT code", "known_error": "In our tests on 74 crystals, none a known magnet or with a U, 83 quadrupole couplings lay typically 10% from the measured ones, but small ones can be far off, and in four salts with nearly degenerate d orbitals Fe's Mössbauer splittings were mostly 1.6 to 3 times too large."}, "notes": ["The gradients are for atoms at rest. Vzz is the tensor's principal value of largest size. A coupling is the size of eQVzz/h, for the isotope's tabulated quadrupole moment Q (Stone, IAEA, INDC(NDS)-0833, 2021). A site's number counts its element's sites in the structure's order.", "The gradients are those of the magnetic state, whose order, uneven filling of the orbitals or slight distortion can give a site a gradient or an asymmetry that the structure's symmetry forbids. Where it makes a site's atoms differ, the largest is given. An NQR line leaves out the hyperfine field of that order, which would split it.", "The remaining notes are on the crystal's structure and ground state.", "r²SCAN can give a metal moments that are too large, or that the real one lacks, and can choose the wrong order."], "caution": "Some of these results are doubtful; see the notes after them.", "values": {"sites": {"Ni1": {"Vzz_1e21_V_per_m2": 1.82, "asymmetry": 0.0, "isotope": "61Ni", "quadrupole_coupling_size_MHz": 7.14, "highest_NQR_line_MHz": 3.57}, "Ni2": {"Vzz_1e21_V_per_m2": 1.17, "asymmetry": 0.26, "isotope": "61Ni", "quadrupole_coupling_size_MHz": 4.57, "highest_NQR_line_MHz": 2.31}, "Zn": {"Vzz_1e21_V_per_m2": 0.6, "asymmetry": 0.0, "Vzz_axis": "along c", "isotope": "67Zn", "quadrupole_coupling_size_MHz": 1.76, "highest_NQR_line_MHz": 0.528}}}, "structure": {"cell": {"a": 4.302, "c": 4.061}, "sites": [["Ni", "2c", "1/3", "2/3", 0], ["Ni", "3g", 0.3421, 0, 0.5], ["Zn", "1a", 0, 0, 0]], "relaxed_in": "r²SCAN", "starting_structure": "a calculated one from the Alexandria database"}, "ground_state": {"method": "r²SCAN", "program": "our DFT code", "energy_above_hull_meV_per_atom": 52, "magnetic_order": "ferromagnetic"}, "notes_on_the_results": {"notes": ["The gradient at Ni1 and Ni2 is less sure than the known error says. In our repeats of gradients over 0.3 × 10²¹ V/m² that passed our other checks, our DFT code's and VASP's sizes differed by over a quarter at 17 of 48 sites of Ni and 12 of 44 of Ir, against 4% of all others.", "At Ni1 and Ni2, a coarser mesh of k-points may change the gradient by up to a quarter, or by 0.04 × 10²¹ V/m² where it is small.", "The remaining notes are on the crystal's structure and ground state.", "Another structure of this formula, one from Alexandria in space group Cmmm, lies 35 meV per atom below the crystal."]}, "run_times": {"this_property": ["Our DFT code, r²SCAN single point with electric field gradients (6 atoms, 7,220 k-points, spin-polarised): 2.5 min on 16 vCPUs (Intel Xeon).", "Our DFT code, r²SCAN single point with electric field gradients (6 atoms, 3,600 k-points, spin-polarised): 4.6 min on 4 vCPUs (Intel Xeon).", "Together these used 59 vCPU-minutes."]}}